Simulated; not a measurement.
{"material": "P-3m1 SiTe₂(0001) on Fm-3m Al(111)", "family": "joints between two conductors", "design": {"substrate": "Al", "film": "SiTe2", "fit": 1}, "method": "One abrupt interface between two stoichiometric slabs in vacuum, at 0 K, with the film strained to the substrate. Indices are on the axes of each space group's standard setting. Each crystal was relaxed beforehand in r²SCAN+rVV10 in VASP. The learned potential PET-MAD ranked its faces and endings, and with D3 chose the arrangement, and but for magnetic metals and some other magnets set the film's thinning and inner displacements and each slab's far face, which DFT holds as they are. r²SCAN+rVV10 in our DFT code (PAW, 480 eV, dipole correction) relaxed up to 6 Å on each side of the interface, and the same atoms of each slab alone, for up to three pairs of endings. The values are those of the pair with the highest work of separation less the cost of its two cuts, which is the potential's less what the bare slabs gain in DFT.", "check_against_measurements": {"summary": "The works were compared with published values for 30 pairs. The 6 pairs of solid elements, whose values rest on estimated surface energies, were 0.27 J/m² off (root mean square), but the 24 of a metal on a carbide, nitride or boride, mostly measured as liquid drops and then raised by 28% (the median by which the solid metals' calculated surface energies exceed their liquids' measured surface tensions), were 1.3 J/m² too high on average, and their differences hardly beat predicting none (1.15 against 1.26 J/m²). The work functions of 41 faces, nearly all of elements, were 0.31 eV off, and 0.11 eV too low on average. Works between other compounds, and the distance, are unchecked. About a fifth of the library was added after this comparison: most of its magnets, ordered alloys and semimetals, every crystal of over 24 atoms, and those with Pr, Nd or a noble gas.", "properties": {"work of separation": {"bar": "missed, with an error in a change of 1.18 J/m², against a bar of 0.45 and 1.44 for predicting no change", "least_change_taken_as_resolved": "1.45 J/m²"}, "contact potential": {"bar": "missed, with an error in a change of 0.41 eV, against a bar of 0.30 and 0.82 for predicting no change", "least_change_taken_as_resolved": "0.45 eV"}}}, "warnings": ["Nothing tests how far the two crystals would react in time, or whether this interface could be grown. Other faces, endings or oxygen contents can give very different values."], "substrate": {"formula": "Al", "space_group": "Fm-3m", "lattice_lengths_A": [3.978, 3.978, 3.978], "face": "(111)", "cells_in_the_ending": 1, "outer_planes_before_relaxing": "Al, Al at 2.3 Å", "bare_work_function_eV": 4.11}, "film": {"formula": "SiTe2", "space_group": "P-3m1", "lattice_lengths_A": [3.786, 3.786, 6.783], "face": "(0001)", "cells_in_the_ending": 1, "outer_planes_before_relaxing": "Te, Si at 1.6 Å", "on_the_relaxed_bare_face": "each element's outermost atom lies at a depth of 0.0 Å for Te and 1.6 Å for Si", "note": "The lattice lengths are the unstrained crystal's, and the bare levels the strained film's.", "bare_work_function_eV": 4.94}, "fit": "9 cells of SiTe₂(0001) on 16 of Al(111), with [2-1-10] along [10-1], in 109.6 Å² and 150 atoms; the film is strained by −0.9% and −0.9% in the plane and +1.2% along its normal", "values": {"work_of_separation_J_per_m2": 0.82, "shortest_distance_across_A": 2.71, "contact_potential_eV": 0.83}, "standard_errors": {}, "definitions": {"work_of_separation_J_per_m2": "The energy to part the interface into two relaxed slabs, with the film still strained.", "shortest_distance_across_A": "The shortest distance between an atom of the substrate and one of the film.", "contact_potential_eV": "The film's work function less the substrate's, on the bare faces that join."}, "search": ["the learned potential PET-MAD, with D3's dispersion, relaxed 32 placings, and has a work of separation of 1.02 J/m² for this one", "SiTe₂ ends, before relaxing and in one cell of its face, in Te, Si at 1.6 Å"], "other_endings": [], "bonding": "shortest distance across 2.71 Å (Te–Al, the film's atom first); contacts within 1.17 times their covalent radii and 0.7 Å of both atoms' shortest: Te–Al 10.9 per nm² at 2.71–2.87 Å", "structure": {"cell_A": [[11.251, 0.0, 0.0], [-5.625, 9.743, 0.0], [0.0, 0.0, 38.4]], "symbols": "Al Al Al Al Al Al Al Al Al Al Al Al Al Al Al Al Al Al Al Al Al Al Al Al Al Al Al Al Al Al Al Al Al Al Al Al Al Al Al Al Al Al Al Al Al Al Al Al Al Al Al Al Al Al Al Al Al Al Al Al Al Al Al Al Al Al Al Al Al Al Al Al Al Al Al Al Al Al Al Al Al Al Al Al Al Al Al Al Al Al Al Al Al Al Al Al Te Si Te Te Si Te Te Si Te Te Si Te Te Si Te Te Si Te Te Si Te Te Si Te Te Si Te Te Si Te Te Si Te Te Si Te Te Si Te Te Si Te Te Si Te Te Si Te Te Si Te Te Si Te", "substrate_atoms": 96, "positions_from_the_learned_potential_A": [[1.4, 0.8, 7.18], [0.0, 1.62, 9.5], [0.0, 0.0, 11.8], [1.41, 0.81, 14.1], [-0.0, 1.64, 16.36], [11.19, 0.04, 18.66], [-0.0, 3.24, 7.18], [-1.4, 4.06, 9.5], [-1.41, 2.44, 11.8], [-0.0, 3.25, 14.1], [-1.4, 4.06, 16.36], [9.81, 2.44, 18.68], [-1.41, 5.67, 7.18], [-2.81, 6.49, 9.5], [8.44, 4.87, 11.8], [-1.41, 5.68, 14.1], [-2.81, 6.5, 16.42], [8.43, 4.84, 18.66], [-2.81, 8.11, 7.18], [-4.22, 8.93, 9.5], [7.03, 7.31, 11.8], [-2.81, 8.12, 14.1], [-4.22, 8.94, 16.44], [-4.21, 7.32, 18.76], [4.22, 0.8, 7.18], [2.81, 1.62, 9.5], [2.81, 0.0, 11.8], [4.22, 0.81, 14.1], [2.81, 1.63, 16.42], [-2.82, 9.74, 18.76], [2.81, 3.24, 7.18], [1.41, 4.06, 9.5], [1.41, 2.44, 11.8], [2.81, 3.25, 14.1], [1.41, 4.07, 16.42], [1.36, 2.43, 18.71], [1.4, 5.67, 7.18], [0.0, 6.49, 9.5], [-0.0, 4.87, 11.8], [1.41, 5.68, 14.1], [0.0, 6.5, 16.42], [-0.05, 4.86, 18.71], [-0.0, 8.11, 7.18], [-1.4, 8.93, 9.5], [-1.41, 7.31, 11.8], [-0.0, 8.12, 14.1], [-1.41, 8.93, 16.43], [-1.44, 7.33, 18.78], [7.03, 0.8, 7.18], [5.63, 1.62, 9.5], [5.63, 0.0, 11.8], [7.03, 0.81, 14.1], [5.63, 1.63, 16.35], [5.66, 0.04, 18.66], [5.62, 3.24, 7.18], [4.22, 4.06, 9.5], [4.22, 2.44, 11.8], [5.63, 3.25, 14.1], [4.21, 4.07, 16.41], [4.26, 2.42, 18.69], [4.22, 5.67, 7.18], [2.81, 6.49, 9.5], [2.81, 4.87, 11.8], [4.22, 5.68, 14.1], [2.81, 6.49, 16.42], [2.82, 4.88, 18.83], [2.81, 8.11, 7.18], [1.41, 8.93, 9.5], [1.41, 7.31, 11.8], [2.81, 8.12, 14.1], [1.41, 8.93, 16.36], [1.4, 7.37, 18.71], [9.84, 0.8, 7.18], [8.44, 1.62, 9.5], [8.44, 0.0, 11.8], [9.84, 0.81, 14.1], [8.44, 1.63, 16.35], [8.43, 0.04, 18.68], [8.44, 3.24, 7.18], [7.03, 4.06, 9.5], [7.03, 2.44, 11.8], [8.44, 3.25, 14.1], [7.03, 4.06, 16.35], [7.04, 2.44, 18.69], [7.03, 5.67, 7.18], [5.63, 6.49, 9.5], [5.63, 4.87, 11.8], [7.03, 5.68, 14.1], [5.62, 6.5, 16.42], [5.67, 4.85, 18.69], [5.62, 8.11, 7.18], [4.22, 8.93, 9.5], [4.22, 7.31, 11.8], [5.63, 8.12, 14.1], [4.21, 8.93, 16.36], [4.21, 7.36, 18.71], [1.02, 8.08, 31.22], [6.65, 0.51, 29.59], [2.89, 9.17, 27.95], [1.0, 8.06, 24.58], [6.65, 0.51, 23.05], [2.89, 9.19, 21.36], [4.77, 8.08, 31.22], [10.4, 0.51, 29.59], [-4.61, 9.17, 27.95], [4.78, 8.07, 24.55], [10.36, 0.52, 23.04], [-4.62, 9.17, 21.16], [-2.73, 8.08, 31.22], [2.9, 0.51, 29.59], [-0.86, 9.17, 27.95], [-2.74, 8.09, 24.48], [2.89, 0.54, 22.97], [-0.83, 9.18, 21.22], [2.9, 4.83, 31.22], [2.9, 7.0, 29.59], [4.77, 5.92, 27.95], [2.89, 4.84, 24.6], [2.88, 7.0, 23.07], [4.75, 5.91, 21.14], [6.65, 4.83, 31.22], [6.65, 7.0, 29.59], [-2.73, 5.92, 27.95], [6.63, 4.86, 24.57], [6.62, 6.98, 22.96], [-2.72, 5.89, 21.21], [-0.85, 4.83, 31.22], [-0.85, 7.0, 29.59], [1.02, 5.92, 27.95], [-0.85, 4.85, 24.58], [-0.84, 6.99, 22.99], [1.04, 5.91, 21.12], [4.77, 1.58, 31.22], [4.77, 3.75, 29.59], [6.64, 2.67, 27.95], [4.74, 1.59, 24.56], [4.75, 3.76, 23.06], [6.66, 2.66, 21.38], [8.52, 1.58, 31.22], [8.52, 3.75, 29.59], [-0.86, 2.67, 27.95], [8.52, 1.59, 24.62], [8.52, 3.74, 23.05], [-0.88, 2.67, 21.36], [1.02, 1.58, 31.22], [1.02, 3.75, 29.59], [2.89, 2.67, 27.95], [1.03, 1.59, 24.56], [1.02, 3.76, 23.08], [2.89, 2.7, 21.14]], "relaxed_positions_A": [[1.4, 0.8, 7.18], [0.0, 1.62, 9.5], [0.0, 0.0, 11.8], [1.41, 0.81, 14.1], [-0.01, 1.64, 16.39], [11.21, 0.03, 18.72], [-0.0, 3.24, 7.18], [-1.4, 4.06, 9.5], [-1.41, 2.44, 11.8], [0.0, 3.25, 14.1], [-1.42, 4.07, 16.38], [9.82, 2.43, 18.72], [-1.41, 5.67, 7.18], [-2.81, 6.49, 9.5], [8.44, 4.87, 11.8], [-1.41, 5.68, 14.1], [-2.82, 6.51, 16.45], [8.42, 4.84, 18.7], [-2.81, 8.11, 7.18], [-4.22, 8.93, 9.5], [7.03, 7.31, 11.8], [-2.81, 8.12, 14.1], [-4.22, 8.94, 16.46], [-4.24, 7.32, 18.83], [4.22, 0.8, 7.18], [2.81, 1.62, 9.5], [2.81, 0.0, 11.8], [4.22, 0.81, 14.1], [2.8, 1.64, 16.44], [-2.83, 9.75, 18.83], [2.81, 3.24, 7.18], [1.41, 4.06, 9.5], [1.41, 2.44, 11.8], [2.81, 3.25, 14.1], [1.39, 4.08, 16.42], [1.37, 2.44, 18.76], [1.4, 5.67, 7.18], [0.0, 6.49, 9.5], [0.0, 4.87, 11.8], [1.41, 5.68, 14.1], [-0.02, 6.51, 16.44], [-0.04, 4.85, 18.74], [-0.0, 8.11, 7.18], [-1.4, 8.93, 9.5], [-1.41, 7.31, 11.8], [0.0, 8.12, 14.1], [-1.42, 8.94, 16.45], [-1.43, 7.32, 18.83], [7.03, 0.8, 7.18], [5.63, 1.62, 9.5], [5.63, 0.0, 11.8], [7.03, 0.81, 14.1], [5.61, 1.64, 16.39], [5.64, 0.03, 18.7], [5.62, 3.24, 7.18], [4.22, 4.06, 9.5], [4.22, 2.44, 11.8], [5.63, 3.25, 14.1], [4.2, 4.07, 16.42], [4.23, 2.44, 18.73], [4.22, 5.67, 7.18], [2.81, 6.49, 9.5], [2.81, 4.87, 11.8], [4.22, 5.68, 14.1], [2.79, 6.5, 16.42], [2.8, 4.88, 18.84], [2.81, 8.11, 7.18], [1.41, 8.93, 9.5], [1.41, 7.31, 11.8], [2.81, 8.12, 14.1], [1.39, 8.94, 16.38], [1.4, 7.35, 18.74], [9.84, 0.8, 7.18], [8.44, 1.62, 9.5], [8.44, 0.0, 11.8], [9.84, 0.81, 14.1], [8.42, 1.64, 16.38], [8.43, 0.02, 18.72], [8.44, 3.24, 7.18], [7.03, 4.06, 9.5], [7.03, 2.44, 11.8], [8.44, 3.25, 14.1], [7.02, 4.06, 16.39], [7.03, 2.44, 18.72], [7.03, 5.67, 7.18], [5.63, 6.49, 9.5], [5.63, 4.87, 11.8], [7.03, 5.68, 14.1], [5.61, 6.5, 16.44], [5.63, 4.86, 18.73], [5.62, 8.11, 7.18], [4.22, 8.93, 9.5], [4.22, 7.31, 11.8], [5.63, 8.12, 14.1], [4.2, 8.94, 16.39], [4.2, 7.34, 18.75], [1.01, 8.09, 31.36], [6.63, 0.52, 29.73], [2.88, 9.18, 28.1], [0.99, 8.08, 24.61], [6.63, 0.51, 23.05], [2.89, 9.17, 21.38], [4.76, 8.09, 31.36], [10.38, 0.52, 29.73], [-4.62, 9.18, 28.1], [4.77, 8.09, 24.6], [10.37, 0.52, 23.05], [-4.62, 9.17, 21.24], [-2.74, 8.09, 31.36], [2.88, 0.52, 29.73], [-0.87, 9.18, 28.1], [-2.74, 8.09, 24.54], [2.89, 0.54, 23.01], [-0.84, 9.17, 21.25], [2.88, 4.84, 31.36], [2.88, 7.01, 29.73], [4.75, 5.93, 28.1], [2.88, 4.84, 24.65], [2.88, 6.99, 23.11], [4.75, 5.91, 21.18], [6.63, 4.84, 31.36], [6.63, 7.01, 29.73], [-2.75, 5.93, 28.1], [6.63, 4.86, 24.6], [6.61, 6.99, 23.01], [-2.73, 5.91, 21.25], [-0.87, 4.84, 31.36], [-0.87, 7.01, 29.73], [1.0, 5.93, 28.1], [-0.87, 4.86, 24.61], [-0.84, 6.99, 23.03], [1.04, 5.9, 21.14], [4.76, 1.6, 31.36], [4.76, 3.76, 29.73], [6.63, 2.68, 28.1], [4.74, 1.59, 24.61], [4.74, 3.77, 23.1], [6.65, 2.67, 21.4], [8.51, 1.6, 31.36], [8.51, 3.76, 29.73], [-0.87, 2.68, 28.1], [8.5, 1.6, 24.62], [8.51, 3.76, 23.05], [-0.87, 2.67, 21.37], [1.01, 1.6, 31.36], [1.01, 3.76, 29.73], [2.88, 2.68, 28.1], [1.01, 1.59, 24.6], [1.02, 3.77, 23.12], [2.89, 2.69, 21.18]], "largest_force_eV_per_A": 0.009}, "run_times": ["structure search with the learned potential PET-MAD and D3 (150 atoms): 299 s on 16 vCPUs (AMD EPYC).", "r²SCAN+rVV10 relaxation of a slab in our DFT code, 3 runs (54 to 150 atoms): 15 to 173 s each on 16 vCPUs (AMD EPYC, Intel Xeon).", "r²SCAN+rVV10 single point of a slab in our DFT code, 3 runs (54 to 150 atoms): 24 to 181 s each on 16 vCPUs (AMD EPYC)."]}